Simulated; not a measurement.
{"fragment": "CH3CO", "formula": "C2H3O", "face": "W(110)", "about": "Part of a network of reactions for the thermal atomic layer deposition of W on itself. The slab was cut from the crystal at rev-vdW-DF2's lattice (a = 3.172 Å), and is 6.7 Å thick, with its lowest 50% of atoms held. In rev-vdW-DF2's tests of this slab with Cl, CO and an adatom, a finer k-mesh than the energies' moved an energy of adsorption by up to 0.04 eV (2.1%), a wider cell (where the site was the same) by 0.010 eV (0.5%), and more held layers by 0.02 eV (0.8%), where the percentages are of those energies' mean size.", "method": "Plane-wave PAW DFT. rev-vdW-DF2 made the structures and vibrations, from starts that learned potentials proposed, and r²SCAN+rVV10, optB88-vdW and RPBE are single points on those structures. optB88-vdW is close kin to rev-vdW-DF2, so their agreement shows little, and RPBE has no dispersion, so it binds large fragments too weakly. A star marks what is adsorbed. Each fragment is alone in its cell on a clean face, where a film that grows is crowded and rough. Energies are electronic, with no zero-point energy unless they say so. The slab is W64, with its lowest 32 atoms held, in a cell of 1.14 nm² by 22.5 Å, with a dipole correction. Its k-mesh is 3×3 for structures and 3×3 for energies, which are extrapolated from a Gaussian smearing of 0.2 eV. Each energy had a search for lower electronic states. rev-vdW-DF2's also tested for a magnet, and the other methods have spin only where it found one. Free molecules and solids were relaxed in rev-vdW-DF2 too, in cells and meshes of their own, and each method has one cutoff for them and the slab. Atoms count as bonded within 1.22 times the sum of their covalent radii plus 0.1 Å, and hollows of different stacking aren't told apart. Wavenumbers are with the slab held still, so by the reduced mass the stretch of a bond to one of its atoms is too low, by up to about half where that atom is much the lighter.", "search": "The learned potential PET-MAD relaxed 112 starts, which were made by docking it at random sites. It then tried 64 changes to the lowest. Another learned potential relaxed 144 more starts. DFT relaxed 4 of the proposed structures.", "known_errors": ["Against 9 binding energies of H, O and small molecules on Ru, Rh and Ir, derived from measurements, the mean absolute error was 0.33 eV (29% of the mean size) in rev-vdW-DF2, 0.49 (43%) in r²SCAN+rVV10, 0.33 (29%) in optB88-vdW and 0.29 (25%) in RPBE. In rev-vdW-DF2, all of them were too strong. RPBE's error is mostly that of NH₃ and two alkanes, which it binds too weakly or not at all. In rev-vdW-DF2, 7 differences between them of over 0.2 eV (0.61 on average) were 25% off, and 100% had the right sign. So rev-vdW-DF2 missed our pass mark (0.2 eV and 25%, with differences under 50% off and 85% right in sign). Trends between faces are barely tested. No measured case had a halogen, a precursor or a large ligand, or was on Mo or a compound.", "A random 75 early fragments were searched again, about three times as hard and from another seed. In rev-vdW-DF2 that found a state over 0.1 eV lower (3% of a mean formation energy) in 6 of them, by at most 0.8 eV. The larger ones among them had had about 50 to 65 starts on PET-MAD, where later ones have 112."], "formation_energy_eV": {"reaction": "2 CH4(g) + H2O(g) → CH3CO* + 3.5 H2(g)", "rev-vdW-DF2": 0.37, "r²SCAN+rVV10": 0.41, "optB88-vdW": 0.37, "RPBE": 1.44, "range": "1.07 eV, 165% of their mean size (0.04 eV without RPBE)", "signs": "agree"}, "in_rev-vdW-DF2": {"bonded": "C to 3 W; O to 2 W", "bonds_to_the_slab_Å": {"C5–W(s)": [2.15, 2.35, 2.41], "O6–W(s)": [2.06, 2.15]}, "own_bonds_Å": {"C1–H2": 1.1, "C1–H3": 1.1, "C1–H4": 1.1, "C1–C5": 1.51, "C5–O6": 1.47}, "bader_charge_e": -1.21, "bader_charges_e": {"C1": 0.03, "H2": 0.01, "H3": 0.03, "H4": 0.02, "C5": -0.27, "O6": -1.03}, "work_function_eV": {"clean": 5.02, "with_it": 4.76}, "d_band_centre_of_the_bonded_atoms_when_clean_eV": 0.0, "largest_move_of_a_slab_atom_Å": 0.11, "wavenumbers_cm-1": "108 153 178 209 314 337 414 547 717 969 1002 1087 1341 1400 1417 2912 2973 2995", "structure_Å": "C1 0.00 0.00 2.93; H2 1.06 -0.30 2.92; H3 -0.08 0.88 3.59; H4 -0.60 -0.82 3.36; C5 -0.50 0.35 1.55; O6 -1.96 0.47 1.58; W(s) -1.90 -0.95 0.07; W(s) 0.82 -0.88 0.04; W(s) 0.03 1.78 0.03; W(s) -2.82 1.72 0.06"}, "run_times": ["a search for a fragment's poses with the learned potential PET-MAD (70 atoms): 267 s on 16 vCPUs (AMD EPYC).", "relaxations with a learned potential, and not DFT (70 atoms): 8 s on one shared H100.", "rev-vdW-DF2 relaxation of a slab, 5 runs (64 to 70 atoms): 78 to 440 s each on 16 vCPUs (AMD EPYC, Intel Xeon).", "rev-vdW-DF2 single point on a slab, with a search for lower electronic states, 3 runs (64 to 70 atoms): 35 to 337 s each on 16 vCPUs (AMD EPYC, Intel Xeon).", "r²SCAN+rVV10 single point on a slab, with a search for lower electronic states, 2 runs (64 to 70 atoms): 196 to 252 s each on 16 vCPUs (Intel Xeon).", "optB88-vdW single point on a slab, with a search for lower electronic states, 2 runs (64 to 70 atoms): 60 to 75 s each on 16 vCPUs (AMD EPYC, Intel Xeon).", "RPBE single point on a slab, with a search for lower electronic states, 2 runs (64 to 70 atoms): 36 to 42 s each on 16 vCPUs (AMD EPYC).", "rev-vdW-DF2 force constants of an adsorbate by finite differences in the DFT code (70 atoms): 935 s on 16 vCPUs (AMD EPYC)."]}